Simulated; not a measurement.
{"material": "amorphous SiO₂/largely crystalline HfO₂ with an oxide layer of 75% Th and 25% Mg", "family": "dipole layers between amorphous silica and largely crystalline hafnia", "design": {"dopant": "Th", "codopant": "Mg", "share": 25}, "added_cations_1e14_per_cm2": {"Mg": 1.81, "Th": 5.44}, "method": "Learned potentials made this structure. NEP89 quenched the two films, and PET-MAD relaxed them, and then, with every mass set to 25 u, melted the middle of the stack at 5000 K, held it at 3200 K for 4.5 ps, cooled it to 1400 K in 9 ps and then to 100 K, and relaxed it. r²SCAN at 500 eV (PAW, Γ point, dipole correction) then relaxed it for up to 12 steps, towards 0.12 eV/Å. Atoms tagged 0 stayed where the potentials put them, and those tagged 2 moved as one body. The undoped stacks' and crystalline oxides' values were calculated beforehand in the DFT code, with the same PAW files. A threshold shift is the vacuum step of a blank, which is the same stack with a layer of HfO₂, less this stack's.", "check_against_measurements": "This method missed its check: for six elements, differences between mean shifts were 0.32 V off, where 0.25 was allowed and predicting no change gives 0.44. That supports a large change's direction, and not its size. The other quantities are unchecked. No measured shift was compared for Th.", "limits": "There is no silicon channel, gate metal or fixed charge, and the layer was put at the interface by hand. The potentials have no explicit long-range electrostatics. PET-MAD's energies favour large dipoles more than r²SCAN's do, so it probably exaggerates differences between layers. The slab's free faces can set its gap. The melt's height is fixed by an assumed volume for each oxide, which the added thickness mostly repeats.", "note": "This is one small glass. Its step scatters from glass to glass by 0.6 to 1.2 V, depending on the layer, so only the mean of many is a prediction. A state's shares are as the DFT code divides it among the atoms, and another division would give other shares.", "zero_of_the_shifts": "The blank only adds HfO₂ to HfO₂, which should shift nothing, yet its vacuum step lies 0.26 ± 0.05 V from that of the stack with no layer, for an unknown cause. So the zero of these shifts is unsure by about that much, and those from the blank were mostly more negative than the measured ones.", "threshold_shift_of_all_cells_V": {"mean": -0.426, "standard_error": 0.066, "cells": 126, "mean_from_the_stack_with_no_layer": -0.151}, "r2SCAN": {"vacuum_step_hafnia_less_silica_eV": -2.299, "slab_gap_eV": 3.16, "highest_filled_state_shares": {"O": 0.95, "Si": 0.04, "Hf": 0.0, "Th": 0.0, "Mg": 0.02}, "lowest_empty_state_shares": {"O": 0.44, "Si": 0.0, "Hf": 0.45, "Th": 0.11, "Mg": 0.0}, "threshold_shift_V": 0.917, "largest_force_left_eV_per_angstrom": 0.031, "dopants": {"Mg": {"effective_coordination_number": 3.6, "oxygen_bond_angstrom": 1.983, "share_of_its_oxygens_on_Si": 0.71, "share_of_its_oxygens_on_Hf": 0.14}, "Th": {"effective_coordination_number": 6.0, "oxygen_bond_angstrom": 2.356, "share_of_its_oxygens_on_Si": 0.41, "share_of_its_oxygens_on_Hf": 0.59}}, "Si_O_Si_bridges": 40, "oxygens_on_one_Si": 16, "O_O_bonds": 0}, "structure_from_the_learned_potentials": {"cell_angstrom": [10.5, 10.5, 29.0], "elements": "O O O O O O O O Si O Si O O O Si O Si O O Si O Si O O Si Si Si O O O Si O O O Si O Si O O O Si O O O O O O O O Si Si Si Si O Si O O O O Si O O Si O Si O Si O O O Si Si Hf O O Hf Hf O O O O Hf O O O O O Hf O Hf O O O O Hf O O Hf O Hf O Hf O O O O O O Hf O O O O Hf Hf Hf O Hf O O Hf O O O Hf O Hf O O O Hf Hf O O Hf O Hf O O O Hf O Hf O Th Th O Mg Mg O O O O O O O O O Th O O Th O Th O Th", "tags": "0010101011011011001010000001111001010101011010001010001011110011101010112121222212122121111211212112121222112222121121221121221221221121111212111111111111111111111111", "positions_angstrom": [[5.346, 7.885, 5.455], [6.791, 5.822, 5.856], [6.786, 8.621, 9.323], [0.037, 2.566, 6.671], [5.614, 1.85, 12.306], [3.437, 4.273, 8.09], [8.21, 1.088, 12.17], [1.665, 0.792, 5.703], [4.121, 7.099, 11.309], [6.413, 0.494, 10.286], [1.586, 2.216, 6.465], [5.153, 5.94, 10.838], [0.059, 10.297, 11.94], [2.336, 8.826, 7.201], [7.397, 10.162, 9.272], [1.705, 3.411, 9.868], [7.77, 0.373, 6.303], [4.191, 5.452, 5.831], [6.614, 4.862, 12.723], [1.474, 7.513, 7.678], [6.339, 9.818, 12.7], [8.383, 5.905, 6.125], [7.542, 0.557, 7.899], [5.347, 9.317, 7.651], [9.937, 8.491, 5.915], [5.214, 8.133, 8.766], [2.143, 9.734, 5.84], [3.878, 3.67, 12.424], [2.73, 6.525, 11.84], [4.203, 8.14, 10.02], [9.494, 0.749, 11.196], [5.153, 6.782, 7.85], [8.458, 3.424, 7.99], [3.204, 1.092, 12.09], [2.932, 2.97, 8.905], [4.815, 7.855, 12.635], [5.375, 6.476, 6.253], [7.228, 7.224, 11.827], [8.534, 5.994, 7.75], [2.227, 9.166, 13.006], [9.028, 3.075, 6.492], [10.111, 1.743, 14.857], [9.944, 4.705, 9.681], [8.937, 9.77, 6.004], [0.252, 7.573, 12.458], [9.098, 7.178, 5.378], [3.725, 9.862, 5.399], [1.899, 6.135, 6.898], [8.883, 10.346, 9.971], [8.52, 4.809, 8.86], [6.678, 5.716, 11.359], [2.922, 4.879, 6.659], [5.168, 9.394, 6.023], [10.449, 7.977, 7.369], [0.481, 0.425, 15.179], [0.84, 8.941, 5.136], [7.453, 5.09, 10.061], [10.11, 2.216, 10.841], [0.13, 9.507, 14.414], [4.1, 2.316, 11.586], [6.382, 10.398, 5.59], [2.355, 1.893, 7.851], [0.62, 9.076, 12.868], [4.083, 2.461, 9.956], [5.113, 1.601, 16.94], [8.192, 1.866, 5.795], [6.426, 8.148, 12.898], [2.261, 3.598, 5.867], [1.566, 7.225, 9.227], [8.988, 4.465, 5.64], [0.32, 3.678, 10.637], [6.681, 0.7, 11.857], [3.891, 2.418, 23.439], [5.948, 2.811, 17.73], [2.602, 4.171, 23.809], [5.998, 9.333, 19.095], [1.225, 4.17, 22.339], [0.103, 9.42, 22.043], [7.883, 5.913, 21.849], [7.877, 9.415, 21.848], [2.625, 8.559, 17.709], [3.887, 9.418, 23.44], [4.183, 6.442, 18.552], [5.356, 5.919, 22.041], [5.042, 7.668, 23.86], [6.59, 4.109, 20.126], [2.629, 9.418, 21.857], [5.378, 4.82, 18.185], [8.611, 8.155, 16.365], [0.108, 4.426, 18.238], [1.723, 0.783, 19.976], [7.847, 7.667, 23.801], [6.376, 0.922, 20.167], [2.425, 7.165, 15.421], [1.224, 7.671, 22.341], [1.563, 5.804, 17.93], [2.596, 0.668, 23.811], [0.102, 1.018, 18.484], [1.762, 7.538, 20.266], [3.893, 5.918, 23.437], [0.292, 9.43, 18.951], [6.476, 4.17, 22.334], [7.569, 0.551, 15.482], [10.288, 7.671, 23.864], [5.043, 4.169, 23.862], [2.599, 7.671, 23.812], [6.649, 7.712, 20.207], [9.363, 0.95, 20.123], [9.136, 9.418, 23.432], [2.633, 5.922, 21.856], [0.105, 2.421, 22.043], [5.352, 9.421, 22.044], [4.817, 1.87, 15.351], [9.138, 2.42, 23.433], [9.064, 9.317, 20.086], [4.043, 7.456, 16.639], [5.039, 0.67, 23.864], [2.297, 9.291, 19.563], [7.846, 0.671, 23.797], [10.286, 0.669, 23.861], [8.492, 2.288, 15.884], [0.214, 10.467, 16.726], [7.849, 4.172, 23.81], [6.953, 7.888, 14.399], [6.469, 0.67, 22.332], [7.88, 2.427, 21.849], [6.932, 9.27, 16.047], [0.108, 5.921, 22.048], [10.29, 4.168, 23.863], [1.031, 2.632, 17.718], [1.222, 0.67, 22.339], [9.137, 5.917, 23.435], [3.909, 4.073, 19.48], [9.41, 7.439, 20.307], [6.472, 7.67, 22.331], [7.098, 5.73, 18.018], [2.592, 5.736, 19.682], [3.611, 1.779, 17.594], [5.848, 8.171, 17.489], [2.631, 2.416, 21.857], [8.177, 6.018, 19.724], [5.353, 2.421, 22.043], [7.826, 2.409, 19.676], [9.09, 4.132, 19.599], [5.16, 3.968, 14.237], [3.808, 10.32, 13.809], [1.253, 4.305, 20.14], [2.373, 2.522, 16.139], [0.943, 6.585, 10.855], [9.544, 6.258, 17.981], [10.345, 6.31, 15.178], [7.902, 9.615, 18.57], [5.756, 0.196, 17.364], [8.764, 1.905, 17.893], [2.059, 0.833, 15.054], [9.472, 4.077, 16.541], [0.605, 4.63, 11.926], [4.141, 10.076, 19.585], [3.89, 1.901, 19.866], [7.251, 3.707, 15.197], [5.031, 5.503, 16.221], [8.215, 5.896, 15.956], [2.703, 4.105, 14.952], [0.456, 7.835, 16.806], [4.751, 8.987, 15.386], [1.598, 5.661, 13.841]]}, "structure_after_r2SCAN": {"cell_angstrom": [10.5, 10.5, 29.0], "elements": "O O O O O O O O Si O Si O O O Si O Si O O Si O Si O O Si Si Si O O O Si O O O Si O Si O O O Si O O O O O O O O Si Si Si Si O Si O O O O Si O O Si O Si O Si O O O Si Si Hf O O Hf Hf O O O O Hf O O O O O Hf O Hf O O O O Hf O O Hf O Hf O Hf O O O O O O Hf O O O O Hf Hf Hf O Hf O O Hf O O O Hf O Hf O O O Hf Hf O O Hf O Hf O O O Hf O Hf O Th Th O Mg Mg O O O O O O O O O Th O O Th O Th O Th", "tags": "0010101011011011001010000001111001010101011010001010001011110011101010112121222212122121111211212112121222112222121121221121221221221121111212111111111111111111111111", "positions_angstrom": [[5.346, 7.885, 5.455], [6.791, 5.822, 5.856], [6.782, 8.558, 9.294], [0.037, 2.566, 6.671], [5.561, 1.772, 12.21], [3.437, 4.273, 8.09], [8.165, 1.006, 12.08], [1.665, 0.792, 5.703], [4.042, 6.986, 11.188], [6.36, 0.433, 10.2], [1.586, 2.216, 6.465], [5.11, 5.859, 10.704], [0.031, 10.212, 11.819], [2.336, 8.826, 7.201], [7.365, 10.101, 9.214], [1.709, 3.38, 9.883], [7.77, 0.373, 6.303], [4.191, 5.452, 5.831], [6.571, 4.897, 12.683], [1.474, 7.513, 7.678], [6.259, 9.719, 12.56], [8.383, 5.905, 6.125], [7.542, 0.557, 7.899], [5.347, 9.317, 7.651], [9.937, 8.491, 5.915], [5.214, 8.133, 8.766], [2.143, 9.734, 5.84], [3.833, 3.631, 12.244], [2.668, 6.34, 11.677], [4.171, 8.122, 9.991], [9.448, 0.649, 11.101], [5.153, 6.782, 7.85], [8.458, 3.424, 7.99], [3.131, 1.054, 11.92], [2.932, 2.97, 8.905], [4.746, 7.707, 12.533], [5.375, 6.476, 6.253], [7.172, 7.197, 11.656], [8.534, 5.994, 7.75], [2.211, 8.993, 12.654], [9.028, 3.075, 6.492], [10.067, 1.542, 14.427], [9.975, 4.701, 9.652], [8.937, 9.77, 6.004], [0.154, 7.423, 12.209], [9.098, 7.178, 5.378], [3.725, 9.862, 5.399], [1.899, 6.135, 6.898], [8.84, 10.225, 9.912], [8.52, 4.809, 8.86], [6.621, 5.677, 11.276], [2.922, 4.879, 6.659], [5.168, 9.394, 6.023], [10.449, 7.977, 7.369], [0.428, 0.253, 14.85], [0.84, 8.941, 5.136], [7.453, 5.007, 10.051], [10.041, 2.106, 10.673], [0.154, 9.272, 14.182], [4.067, 2.252, 11.46], [6.382, 10.398, 5.59], [2.355, 1.893, 7.851], [0.61, 8.898, 12.602], [4.13, 2.417, 9.848], [5.023, 1.414, 16.609], [8.192, 1.866, 5.795], [6.347, 8.056, 12.751], [2.261, 3.598, 5.867], [1.589, 7.234, 9.216], [8.988, 4.465, 5.64], [0.268, 3.554, 10.572], [6.636, 0.623, 11.764], [3.783, 2.256, 23.053], [5.785, 2.669, 17.394], [2.494, 4.009, 23.423], [5.87, 9.187, 18.801], [1.117, 4.008, 21.953], [-0.005, 9.258, 21.656], [7.775, 5.751, 21.462], [7.769, 9.253, 21.462], [2.545, 8.432, 17.37], [3.779, 9.256, 23.053], [4.102, 6.302, 18.232], [5.248, 5.757, 21.655], [4.933, 7.506, 23.474], [6.481, 3.965, 19.747], [2.521, 9.256, 21.47], [5.296, 4.698, 17.855], [8.596, 7.96, 16.094], [0.024, 4.259, 17.877], [1.605, 0.626, 19.633], [7.739, 7.505, 23.414], [6.27, 0.755, 19.806], [2.365, 7.034, 15.115], [1.116, 7.509, 21.955], [1.5, 5.601, 17.554], [2.488, 0.506, 23.424], [-0.005, 0.869, 18.156], [1.648, 7.376, 19.881], [3.785, 5.756, 23.051], [0.18, 9.276, 18.594], [6.368, 4.007, 21.948], [7.553, 0.371, 15.213], [10.18, 7.509, 23.478], [4.935, 4.006, 23.475], [2.491, 7.509, 23.426], [6.558, 7.549, 19.846], [9.228, 0.781, 19.769], [9.028, 9.256, 23.046], [2.525, 5.76, 21.469], [-0.003, 2.258, 21.657], [5.244, 9.258, 21.658], [4.785, 1.629, 15.018], [9.03, 2.257, 23.046], [8.946, 9.148, 19.696], [3.98, 7.343, 16.312], [4.931, 0.507, 23.477], [2.185, 9.137, 19.205], [7.738, 0.509, 23.41], [10.178, 0.507, 23.474], [8.485, 2.113, 15.518], [0.089, 10.358, 16.398], [7.741, 4.009, 23.423], [6.908, 7.753, 14.225], [6.361, 0.508, 21.945], [7.772, 2.265, 21.462], [6.934, 9.126, 15.866], [0.0, 5.759, 21.662], [10.182, 4.005, 23.476], [0.949, 2.451, 17.406], [1.114, 0.508, 21.953], [9.029, 5.755, 23.048], [3.8, 3.923, 19.105], [9.308, 7.286, 19.946], [6.364, 7.508, 21.944], [7.038, 5.561, 17.63], [2.492, 5.576, 19.296], [3.507, 1.549, 17.239], [5.747, 8.022, 17.223], [2.523, 2.254, 21.471], [8.113, 5.842, 19.328], [5.245, 2.258, 21.657], [7.722, 2.25, 19.293], [8.995, 3.943, 19.239], [5.081, 3.808, 14.074], [3.753, 10.175, 13.551], [1.154, 4.144, 19.775], [2.26, 2.335, 15.86], [0.834, 6.404, 10.674], [9.478, 6.058, 17.653], [10.282, 6.16, 14.887], [7.787, 9.44, 18.169], [5.696, 0.05, 17.088], [8.673, 1.766, 17.534], [2.001, 0.649, 14.789], [9.472, 3.896, 16.139], [0.474, 4.412, 11.925], [4.022, 9.931, 19.248], [3.766, 1.763, 19.48], [7.198, 3.504, 14.938], [4.976, 5.408, 15.894], [8.162, 5.717, 15.553], [2.719, 3.908, 14.791], [0.373, 7.716, 16.459], [4.703, 8.867, 15.129], [1.579, 5.466, 13.633]]}, "run_times": ["melt and quench of 2 cells with the learned potential PET-MAD, 64 runs (166 atoms): 3,061 to 6,061 s each on 4 vCPUs (AMD EPYC, Intel Xeon).", "r²SCAN relaxation, 127 runs (166 atoms): 162 to 914 s each on 16 vCPUs (AMD EPYC, Intel Xeon).", "HSE06 single point, 4 runs (166 atoms): 492 to 948 s each on 16 vCPUs (AMD EPYC, Intel Xeon)."]}